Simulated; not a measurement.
{"material": "amorphous Al₀.₉P₀.₁O₁.₆ on 4H-SiC", "family": "amorphous insulators on GaN and silicon carbide", "design": {"channel": "4H-SiC", "host": "Al", "guest": "P", "share": 0.1, "nitrogen": 0}, "what": "one cell of amorphous Al₀.₉P₀.₁O₁.₆", "formula": "Al43O77P5", "method": "Quenched from the melt with the learned potential PET-MAD, which also gave the vibrations, and relaxed with its cell in r²SCAN (our DFT code). The gap with vibrations is from one snapshot, so its difference from the gap at rest is noisy. A gap is at Γ. It passes over one filled level for every 20 anions, and up to as many empty ones that are spread over fewer than ten atoms. Our DFT code is version 0.2.0, and VASP is version 6.6.1, in our patched build r10. PET-MAD gives forces in two ways, as the gradient of its energy and by a quicker direct prediction, which needn't agree with it. This cell was quenched with the gradient, and the glasses in the method's own check against measurements with the direct forces. The optical permittivity is from r²SCAN in VASP.", "check_against_measurements": {"summary": "Barriers for holes were compared with 18 photoemission values from three groups, mostly of simple oxides on GaN. A change of insulator within one group's values was 0.63 eV off, against 1.03 eV for predicting no change, but among the metal oxides alone it was hardly better than predicting no change. Barriers for electrons failed the same check (1.6 eV off, no better than no change), and oxynitrides, the interface's own dipole and the other properties are unchecked.", "properties": {"barrier for holes": {"bar": "missed, with an error in a change of 0.63 eV, where 0.5 was allowed and predicting no change gives 1.03", "least_change_taken_as_resolved": "0.65 eV"}}, "failed": {"barrier for electrons": "an error in a change of 1.63 eV, against a bar of 0.50 and 1.60 for predicting no change"}}, "known_limit": "Against 12 measured cases on GaN and SiC, ten of this method's conduction edges were within about 0.8 eV, as often high as low. MgO's was about 3 eV too low, and that of an oxide of Al and Ti 1.5 eV too high. So a change in the barrier for electrons between insulators was no better than predicting none.", "caveats": ["By our own rule, a cell is partly crystallised if its cations' strongest Bragg peak is over half a perfect crystal's. Glassy ones have 0.15 to 0.4 of it, and some lie between.", "The hybrid's gaps of these glasses can miss those of real films by about 2 eV either way. Silica's is 9.9 eV against a measured 8.9 (Afanas'ev and Stesmans, 2000), and MgO's barriers on GaN are 2.3 eV for holes and 0.1 for electrons, against a measured 1.2 and 2.8 (Supardan and colleagues, 2019)."], "quench_ps": 13.8, "partly_crystallised": false, "density_g_cm3": 2.602, "optical_permittivity_zz": 2.419, "gap_ev": {"r2scan": 4.527, "hse06": 5.602, "dielectric_dependent_pbe0": 7.977, "dielectric_dependent_pbe0_with_vibrations": 7.488}, "cations": {"Al": {"anions_around": 4.349, "median_bond_angstrom": 1.789}, "P": {"anions_around": 4.0, "median_bond_angstrom": 1.522}}, "largest_force_left_ev_angstrom": 0.044, "structure_from_learned_potential": {"lattice_angstrom": [[11.798, 0.0, 0.0], [0.0, 11.798, 0.0], [0.0, 0.0, 11.798]], "sites_fractional": [["O", 0.2161, 0.3595, 0.744], ["O", 0.2886, 0.2261, 0.5517], ["P", 0.7873, 0.1013, 0.1123], ["O", 0.7009, 0.3617, 0.004], ["Al", 0.3553, 0.3349, 0.0828], ["O", 0.4829, 0.3363, 0.1499], ["O", 0.3091, 0.7991, 0.0355], ["Al", 0.9163, 0.3076, 0.2252], ["Al", 0.047, 0.7037, 0.1117], ["O", 0.5218, 0.5254, 0.9297], ["O", 0.9318, 0.1032, 0.3905], ["O", 0.328, 0.0218, 0.412], ["Al", 0.481, 0.3276, 0.2927], ["Al", 0.5109, 0.1622, 0.7941], ["O", 0.5898, 0.3998, 0.3684], ["Al", 0.1537, 0.1843, 0.6057], ["O", 0.7563, 0.858, 0.9531], ["P", 0.7026, 0.257, 0.9319], ["O", 0.4174, 0.8305, 0.4126], ["Al", 0.9162, 0.8278, 0.5986], ["O", 0.0179, 0.7461, 0.6709], ["O", 0.7776, 0.5441, 0.4325], ["O", 0.8892, 0.0232, 0.104], ["Al", 0.1507, 0.034, 0.8397], ["O", 0.3541, 0.8095, 0.8106], ["O", 0.9456, 0.9333, 0.507], ["Al", 0.3421, 0.3411, 0.6434], ["O", 0.2696, 0.9895, 0.9337], ["O", 0.6526, 0.3387, 0.6211], ["O", 0.124, 0.043, 0.1096], ["O", 0.3996, 0.2494, 0.758], ["Al", 0.3926, 0.4822, 0.8797], ["Al", 0.5982, 0.6993, 0.6723], ["O", 0.5828, 0.2087, 0.9165], ["O", 0.0709, 0.5772, 0.0202], ["O", 0.1392, 0.7339, 0.8651], ["Al", 0.2082, 0.5499, 0.0757], ["Al", 0.6637, 0.5229, 0.3384], ["O", 0.4563, 0.0235, 0.7761], ["O", 0.0971, 0.0754, 0.5268], ["Al", 0.739, 0.2288, 0.6736], ["O", 0.6297, 0.8712, 0.6931], ["Al", 0.0274, 0.3885, 0.4565], ["O", 0.6417, 0.7774, 0.1287], ["O", 0.0744, 0.3089, 0.5772], ["O", 0.0884, 0.8425, 0.0758], ["Al", 0.2471, 0.8176, 0.6948], ["O", 0.7598, 0.2751, 0.8183], ["Al", 0.5873, 0.2896, 0.4813], ["O", 0.3429, 0.5906, 0.4373], ["Al", 0.4058, 0.9325, 0.8858], ["O", 0.6912, 0.7001, 0.5562], ["Al", 0.5577, 0.9936, 0.6653], ["Al", 0.8222, 0.7223, 0.0003], ["O", 0.6222, 0.5474, 0.7208], ["O", 0.4823, 0.2103, 0.3903], ["O", 0.309, 0.8975, 0.5832], ["O", 0.022, 0.9685, 0.9007], ["O", 0.1402, 0.9127, 0.7421], ["O", 0.8638, 0.2027, 0.6063], ["O", 0.7526, 0.5852, 0.977], ["Al", 0.5725, 0.677, 0.205], ["Al", 0.2145, 0.0187, 0.3007], ["O", 0.8406, 0.5723, 0.6354], ["O", 0.9302, 0.7184, 0.8871], ["O", 0.4936, 0.9896, 0.5331], ["Al", 0.7485, 0.4796, 0.0891], ["Al", 0.987, 0.6048, 0.642], ["O", 0.5186, 0.9282, 0.9753], ["O", 0.2709, 0.2244, 0.1317], ["O", 0.2725, 0.91, 0.2113], ["Al", 0.0177, 0.8345, 0.8076], ["P", 0.795, 0.6304, 0.5278], ["O", 0.6241, 0.1259, 0.6961], ["Al", 0.6422, 0.5797, 0.8703], ["Al", 0.337, 0.1891, 0.4169], ["Al", 0.1394, 0.1873, 0.0768], ["O", 0.2562, 0.4569, 0.5687], ["O", 0.187, 0.6662, 0.1748], ["O", 0.8633, 0.8737, 0.7317], ["O", 0.2442, 0.6754, 0.6597], ["O", 0.4649, 0.3712, 0.5549], ["O", 0.8587, 0.4266, 0.1666], ["O", 0.336, 0.353, 0.3398], ["Al", 0.2799, 0.7251, 0.9099], ["Al", 0.1983, 0.3114, 0.2497], ["O", 0.8119, 0.1944, 0.197], ["Al", 0.1236, 0.4335, 0.6553], ["Al", 0.3436, 0.5876, 0.6031], ["O", 0.657, 0.7171, 0.8155], ["O", 0.8866, 0.7184, 0.4959], ["O", 0.0416, 0.5118, 0.5419], ["Al", 0.4571, 0.6859, 0.4231], ["O", 0.6559, 0.5456, 0.1893], ["O", 0.9178, 0.3217, 0.3804], ["O", 0.0864, 0.9632, 0.3513], ["O", 0.2508, 0.4308, 0.1451], ["O", 0.1509, 0.1887, 0.9311], ["O", 0.7013, 0.2045, 0.4482], ["O", 0.6823, 0.029, 0.1248], ["O", 0.2942, 0.5799, 0.9492], ["Al", 0.7346, 0.8444, 0.8023], ["Al", 0.0078, 0.9638, 0.0484], ["Al", 0.2686, 0.4634, 0.4168], ["O", 0.1931, 0.1379, 0.7405], ["Al", 0.0445, 0.6182, 0.8788], ["O", 0.779, 0.1618, 0.9903], ["O", 0.5851, 0.6492, 0.3579], ["O", 0.2164, 0.1692, 0.3256], ["O", 0.903, 0.7167, 0.1222], ["O", 0.4752, 0.669, 0.5839], ["O", 0.138, 0.4109, 0.3576], ["O", 0.4256, 0.692, 0.2275], ["Al", 0.6395, 0.8991, 0.0488], ["Al", 0.3078, 0.7619, 0.1826], ["O", 0.4061, 0.483, 0.7245], ["O", 0.058, 0.272, 0.1752], ["Al", 0.2544, 0.2525, 0.8378], ["Al", 0.5483, 0.4382, 0.6607], ["Al", 0.8446, 0.2058, 0.4603], ["Al", 0.2225, 0.9258, 0.0658], ["P", 0.3877, 0.9308, 0.488], ["P", 0.0147, 0.0207, 0.4439], ["O", 0.3376, 0.352, 0.9362], ["O", 0.0477, 0.5276, 0.7587]]}, "structure_after_r2scan": {"lattice_angstrom": [[11.692, -0.101, 0.042], [-0.101, 11.846, -0.242], [0.042, -0.242, 11.744]], "sites_fractional": [["O", 0.2144, 0.3597, 0.7455], ["O", 0.2868, 0.2247, 0.5505], ["P", 0.7842, 0.1035, 0.1162], ["O", 0.7107, 0.3576, 0.0055], ["Al", 0.3567, 0.3429, 0.0827], ["O", 0.4858, 0.3406, 0.148], ["O", 0.3062, 0.8008, 0.0247], ["Al", 0.9176, 0.3119, 0.2255], ["Al", 0.0459, 0.7088, 0.1177], ["O", 0.5253, 0.5232, 0.9295], ["O", 0.9267, 0.0957, 0.3847], ["O", 0.3255, 0.0156, 0.411], ["Al", 0.4797, 0.327, 0.2905], ["Al", 0.5085, 0.1631, 0.7906], ["O", 0.5904, 0.3997, 0.3686], ["Al", 0.1497, 0.1853, 0.6063], ["O", 0.7617, 0.871, 0.9576], ["P", 0.7053, 0.2515, 0.9322], ["O", 0.4156, 0.8236, 0.4072], ["Al", 0.922, 0.8291, 0.5982], ["O", 0.0196, 0.7459, 0.6692], ["O", 0.7756, 0.5462, 0.4267], ["O", 0.8906, 0.0321, 0.1102], ["Al", 0.1504, 0.037, 0.8418], ["O", 0.3525, 0.8109, 0.8055], ["O", 0.9432, 0.9327, 0.5054], ["Al", 0.3421, 0.3412, 0.6426], ["O", 0.2703, 0.9931, 0.9351], ["O", 0.6525, 0.3338, 0.6278], ["O", 0.1295, 0.0445, 0.1201], ["O", 0.3992, 0.2496, 0.7537], ["Al", 0.3928, 0.4827, 0.8812], ["Al", 0.6029, 0.7016, 0.68], ["O", 0.5813, 0.2107, 0.9143], ["O", 0.067, 0.5814, 0.0222], ["O", 0.1328, 0.7355, 0.8658], ["Al", 0.2064, 0.5539, 0.0746], ["Al", 0.6598, 0.524, 0.3344], ["O", 0.4571, 0.0217, 0.782], ["O", 0.0943, 0.0779, 0.5204], ["Al", 0.7387, 0.2233, 0.672], ["O", 0.6318, 0.8683, 0.701], ["Al", 0.0276, 0.3853, 0.4595], ["O", 0.6623, 0.7675, 0.1136], ["O", 0.0722, 0.3088, 0.5789], ["O", 0.0862, 0.8457, 0.0789], ["Al", 0.2414, 0.8153, 0.6931], ["O", 0.7671, 0.2626, 0.8195], ["Al", 0.5867, 0.2904, 0.4789], ["O", 0.3469, 0.5911, 0.4438], ["Al", 0.4053, 0.931, 0.8896], ["O", 0.6895, 0.6993, 0.5566], ["Al", 0.5574, 0.9862, 0.6695], ["Al", 0.8095, 0.7299, 0.0163], ["O", 0.6251, 0.5506, 0.7206], ["O", 0.4785, 0.2109, 0.3851], ["O", 0.2953, 0.887, 0.5736], ["O", 0.0234, 0.9708, 0.9083], ["O", 0.1385, 0.913, 0.7443], ["O", 0.8623, 0.1968, 0.6003], ["O", 0.7577, 0.5831, 0.9776], ["Al", 0.5796, 0.6738, 0.1942], ["Al", 0.2063, 0.0198, 0.2857], ["O", 0.8404, 0.5762, 0.63], ["O", 0.9226, 0.7246, 0.8933], ["O", 0.4867, 0.9795, 0.5395], ["Al", 0.7586, 0.4799, 0.0872], ["Al", 0.988, 0.604, 0.645], ["O", 0.5169, 0.9222, 0.9814], ["O", 0.2738, 0.2309, 0.1309], ["O", 0.2789, 0.9127, 0.2047], ["Al", 0.0153, 0.8355, 0.8127], ["P", 0.7957, 0.6332, 0.5242], ["O", 0.6223, 0.1216, 0.6925], ["Al", 0.6466, 0.5811, 0.8724], ["Al", 0.3367, 0.1761, 0.4179], ["Al", 0.1421, 0.1865, 0.0786], ["O", 0.2583, 0.455, 0.571], ["O", 0.1889, 0.6739, 0.1742], ["O", 0.8686, 0.8756, 0.7339], ["O", 0.2425, 0.6696, 0.6685], ["O", 0.4675, 0.3715, 0.5552], ["O", 0.8679, 0.4305, 0.1666], ["O", 0.3369, 0.3603, 0.3344], ["Al", 0.2763, 0.7217, 0.8991], ["Al", 0.2021, 0.313, 0.2513], ["O", 0.8058, 0.2033, 0.1978], ["Al", 0.123, 0.4346, 0.6596], ["Al", 0.3457, 0.5856, 0.6101], ["O", 0.6626, 0.7194, 0.8242], ["O", 0.8865, 0.721, 0.4916], ["O", 0.0446, 0.5104, 0.5448], ["Al", 0.4629, 0.6869, 0.4389], ["O", 0.6617, 0.5446, 0.1863], ["O", 0.917, 0.3185, 0.3813], ["O", 0.0827, 0.9588, 0.3447], ["O", 0.2495, 0.4376, 0.1427], ["O", 0.1517, 0.1856, 0.9324], ["O", 0.698, 0.204, 0.4426], ["O", 0.6807, 0.0278, 0.1348], ["O", 0.2912, 0.5805, 0.9441], ["Al", 0.7413, 0.8468, 0.8087], ["Al", 0.0068, 0.9651, 0.0555], ["Al", 0.2699, 0.4649, 0.4189], ["O", 0.1892, 0.1378, 0.7388], ["Al", 0.0337, 0.6228, 0.8845], ["O", 0.7715, 0.153, 0.9918], ["O", 0.5786, 0.6502, 0.351], ["O", 0.2193, 0.1672, 0.3225], ["O", 0.9013, 0.7215, 0.1311], ["O", 0.4757, 0.6745, 0.5943], ["O", 0.1381, 0.4098, 0.3604], ["O", 0.4349, 0.6928, 0.1894], ["Al", 0.6405, 0.8991, 0.0507], ["Al", 0.3149, 0.7661, 0.1714], ["O", 0.4075, 0.4833, 0.7264], ["O", 0.0591, 0.2708, 0.1773], ["Al", 0.2521, 0.254, 0.8369], ["Al", 0.551, 0.4358, 0.6656], ["Al", 0.842, 0.2019, 0.4547], ["Al", 0.2229, 0.9245, 0.0616], ["P", 0.3803, 0.9244, 0.4848], ["P", 0.0107, 0.018, 0.439], ["O", 0.3373, 0.3537, 0.9356], ["O", 0.0418, 0.5288, 0.7624]]}, "run_times": ["r²SCAN and HSE06 on the channel's crystal in our DFT code (8 atoms): 8 s on 16 vCPUs (Intel Xeon).", "melt and quench of the insulator on the channel with PET-MAD, 10 runs (294 atoms): 585 to 1,849 s each on 16 vCPUs (AMD EPYC, Intel Xeon).", "r²SCAN relaxation of the stack in our DFT code, 10 runs (390 atoms): 152 to 648 s each on 16 vCPUs (Intel Xeon).", "melt, quench and vibrations of the glass with PET-MAD, on its energy's gradient, 6 runs (125 atoms): 3,792 to 4,442 s each on 4 vCPUs (AMD EPYC).", "r²SCAN relaxation of the glass in our DFT code, 6 runs (125 atoms): 90 to 235 s each on 16 vCPUs (AMD EPYC, Intel Xeon).", "levels of the glass in our DFT code, once with HSE06 and twice with dielectric-dependent PBE0, 6 runs (125 atoms): 140 to 369 s each on 16 vCPUs (AMD EPYC, Intel Xeon)."]}